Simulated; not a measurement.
{"formula": "La4ThP5", "space_group": "I4/m", "property": "relaxed structure and formation energy", "method": {"name": "r²SCAN+rVV10", "program": "our DFT code"}, "notes": ["A learned potential took the relaxation's first steps, and DFT finished it. No distortion of lower symmetry was looked for, except any that an order of spins or orbitals brings, so the crystal may be unstable against one.", "The values with spin–orbit coupling rest on a further run, with no atom moved. All the others leave it out. In our tests on ThN and ThTe, the coupling raised the formation energy by 0.01 eV per atom in our DFT code, but by 0.06 and 0.03 in VASP.", "The hull is built from a list of measured and predicted phases of these elements, in the same method. Most of those were relaxed by a learned potential and then loosely by DFT, which in a few left the potential's cell as it was.", "In our tests the cohesive energies of Th to Cm missed by up to 1 eV per atom.", "The states at the Fermi level are averaged over about 0.1 eV.", "A label such as P1 counts that element's sites, in the structure's order.", "The formation energy is relative to double hcp La, fcc Th and black P (measured enthalpies usually start from red P or else from white P, which lies higher).", "Our list of phases has no other structure of this formula, so none was compared.", "Thorium has no stable isotope, so this crystal is radioactive."], "values": {"formation_energy_eV_per_atom": -1.828, "energy_above_hull_meV_per_atom": 3, "cohesive_energy_eV_per_atom": 5.93, "band_gap_eV": 0.0, "states_at_fermi_level_per_eV_per_atom": 0.22, "unenhanced_sommerfeld_coefficient_mJ_per_K2_per_mol_of_atoms": 0.53, "density_g_per_cm3": 5.79, "volume_Å3_per_atom": 27.02, "magnetic_order": "none", "formation_energy_with_spin_orbit_eV_per_atom": -1.83, "band_gap_with_spin_orbit_eV": 0.0, "states_at_fermi_level_with_spin_orbit_per_eV_per_atom": 0.22, "dimensions_of_bonding": 3, "is_polar": false, "nearest_neighbours_Å": {"Th–P": 2.93, "La–P": 3.0}, "neighbours": {"La": "6 P at 3.00 to 3.06 Å [LaP₆ octahedron]", "Th": "6 P (4 at 2.93 and 2 at 3.00 Å) [ThP₆ octahedron]", "P1": "2 Th at 3.00 Å and 4 La at 3.01 Å", "P2": "1 Th at 2.93 Å and 5 La (3 at 3.00, 1 at 3.02 and 1 at 3.06 Å)"}, "lowest_mixture_of_other_formulas": [{"formula": "La5ThP6", "space_group": "C2/m", "share_of_atoms": 0.8, "formation_energy_eV_per_atom": -1.833, "structure_is_from": "Alexandria"}, {"formula": "La2ThP3", "space_group": "Fddd", "share_of_atoms": 0.2, "formation_energy_eV_per_atom": -1.824, "structure_is_from": "Alexandria"}], "energy_above_that_mixture_meV_per_atom": 3}, "structure": {"cell": {"a": 9.492, "c": 5.998}, "sites": [["La", "8h", 0.1992, 0.4011, 0], ["Th", "2a", 0, 0, 0], ["P", "2b", 0, 0, 0.5], ["P", "8h", 0.0975, 0.7072, 0]], "relaxed_in": "r²SCAN+rVV10", "before_relaxation": {"source": "a calculated one from the Alexandria database", "space_group": "I4/m", "cell": {"a": 9.491, "c": 5.999}, "sites": [["La", "8h", 0.1993, 0.401, 0], ["Th", "2a", 0, 0, 0], ["P", "2b", 0, 0, 0.5], ["P", "8h", 0.0974, 0.7071, 0]]}}, "notes_on_the_results": {"notes": ["Through its 6 P, La shares edges with 9 La and 3 Th, and corners with 5 La (La–P–La 177 to 180°) and 1 Th. Through its 6 P, Th shares edges with 12 La, and corners with 4 La and 2 Th (Th–P–Th 180°).", "The relaxed crystal is itself among the listed phases, one from Alexandria.", "No lower state came from starting with parallel spins."], "on_the_method": {"known_error": "On compounds with a large volume per atom in our tests, it missed measured formation enthalpies by 0.06 eV per atom and volumes by 1.7% on average. Its competing phases and elements may have used any of our builds. Put on one zero, their energies agreed within 0.13 meV per atom in nine of ten, but about one magnetic run in fifty ended in another state."}}, "run_times": {"relaxation_and_ground_state": ["The learned potential PET-MAD, first guess at the structure, which DFT may not use (10 atoms): 18 s on 4 vCPUs (AMD EPYC).", "Our DFT code, r²SCAN+rVV10 single point, 2 runs (10 atoms): 12 s (32 k-points, spin-polarised) and 18 s (160 k-points, light settings) on 4 vCPUs (Intel Xeon).", "Our DFT code, r²SCAN+rVV10 single point, 3 runs (10 atoms): from 10 s (320 k-points) to 16 s (160 k-points, spin-polarised, light settings) on 16 vCPUs (Intel Xeon), summing to 37 s.", "Our DFT code, r²SCAN+rVV10 relaxation (10 atoms, 160 k-points, 4 steps): 18 s on 16 vCPUs (Intel Xeon).", "Our DFT code, r²SCAN+rVV10 single point with band energies (10 atoms, 180 k-points, bands at 112 k-points): 19 s on 16 vCPUs (Intel Xeon).", "Our DFT code, r²SCAN+rVV10 single point with density of states (10 atoms, 81 k-points, 648-point k-mesh for the density of states): 14 s on 16 vCPUs (Intel Xeon).", "Our DFT code, r²SCAN+rVV10+SOC single point with density of states (10 atoms, 81 k-points, 648-point k-mesh for the density of states): 64 s on 16 vCPUs (Intel Xeon).", "Together these used 44 vCPU-minutes."]}}